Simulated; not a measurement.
{"formula": "Ca3PtGa3Sn2", "space_group": "P-62m", "property": "Bader charges", "method": {"name": "r²SCAN, with Bader's analysis of the density", "program": "our DFT code", "known_error": "In our tests on over 100 crystals, our DFT code's and VASP's mean charges of an element differed by 0.01 e in the median, and by about 0.3 e at most, in perchlorates, where our DFT code's match a calculation with all the electrons."}, "notes": ["A Bader charge is not an oxidation state: in a salt it's usually smaller, and in an alloy it also counts how the atoms share the space.", "Our own script averages the atoms' charges, and gives any maximum of the density on a bond between two like atoms of a non-metal or metalloid to those atoms.", "Electrons between the atoms, as in an electride, count as an atom's unless the density has a maximum there.", "The values leave out spin–orbit coupling."], "structure": {"cell": {"a": 7.246, "c": 4.451}, "sites": [["Ca", "3f", 0.4053, 0, 0], ["Pt", "1a", 0, 0, 0], ["Ga", "3g", 0.7777, 0, 0.5], ["Sn", "2d", "1/3", "2/3", 0.5]], "relaxed_in": "r²SCAN", "starting_structure": "a calculated one from the Alexandria database"}, "values": {"mean_charges_e": {"Ca": 1.35, "Pt": -1.5, "Ga": -0.02, "Sn": -1.24}, "mean_basin_volumes_Å3": {"Ca": 14.0, "Pt": 28.4, "Ga": 20.5, "Sn": 35.3}}, "ground_state": {"method": "r²SCAN", "program": "our DFT code", "energy_above_hull_meV_per_atom": 61, "magnetic_order": "none"}, "run_times": {"this_property": ["Our DFT code, r²SCAN single point with Bader charges (9 atoms, 539 k-points): 26 s on 4 vCPUs (AMD EPYC)."]}}